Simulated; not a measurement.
{"material": "amorphous SiO₂/largely crystalline HfO₂ with an oxide layer of Sn, at 3.6×10¹⁴ cations/cm²", "family": "thinner and thicker dipole layers between amorphous silica and largely crystalline hafnia", "design": {"dopant": "Sn", "codopant": null, "share": 50, "cations": 4}, "added_cations_1e14_per_cm2": {"Sn": 3.63}, "method": "Learned potentials made this structure. NEP89 quenched the two films, and PET-MAD relaxed them, and then, with every mass set to 25 u, melted the middle of the stack at 5000 K, held it at 3200 K for 4.5 ps, cooled it to 1400 K in 9 ps and then to 100 K, and relaxed it. r²SCAN at 500 eV (PAW, Γ point, dipole correction) then relaxed it for up to 12 steps, towards 0.12 eV/Å. Atoms tagged 0 stayed where the potentials put them, and those tagged 2 moved as one body. The undoped stacks' and crystalline oxides' values were calculated beforehand in the DFT code, with the same PAW files. A threshold shift is the vacuum step of a blank, which is the same stack with a layer of HfO₂, less this stack's. The blank's layer has as many cations as this one. What HSE06 adds to the blank is taken from a blank with eight. No cell was tested for whether bonds still join the silica to the hafnia.", "check_against_measurements": "At this dose the method failed its check. With La, Al and Y, mean shifts from the blank were 0.165 V off, where predicting no shift gives 0.166, though the three came out in the measured order. From the stack with no layer, which wasn't the check's zero, they were 0.05 V off. The measured values were interpolated or scaled from other doses, and the other elements and quantities are unchecked at this one. No measured shift was compared for Sn.", "limits": "There is no silicon channel, gate metal or fixed charge, and the layer was put at the interface by hand. The potentials have no explicit long-range electrostatics. PET-MAD's energies favour large dipoles more than r²SCAN's do, so it probably exaggerates differences between layers. The slab's free faces can set its gap. The melt's height is fixed by an assumed volume for each oxide, which the added thickness mostly repeats.", "note": "This is one small glass. Its step scatters from glass to glass by 0.6 to 1.2 V, depending on the layer, so only the mean of many is a prediction. A state's shares are as the DFT code divides it among the atoms, and another division would give other shares.", "zero_of_the_shifts": "The blank only adds HfO₂ to HfO₂, which should shift nothing, yet its vacuum step lies 0.21 ± 0.05 V from that of the stack with no layer, for an unknown cause. So the zero of these shifts is unsure by about that much, and those from the blank were mostly more negative than the measured ones. This layer's mean shift is negative from the blank and positive from the stack with no layer, so the calculation doesn't show which way it moves a threshold.", "threshold_shift_of_all_cells_V": {"mean": -0.082, "standard_error": 0.066, "cells": 118, "mean_from_the_stack_with_no_layer": 0.111}, "r2SCAN": {"vacuum_step_hafnia_less_silica_eV": -2.05, "slab_gap_eV": 3.068, "highest_filled_state_shares": {"O": 0.96, "Si": 0.03, "Hf": 0.0, "Sn": 0.01}, "lowest_empty_state_shares": {"O": 0.56, "Si": 0.02, "Hf": 0.04, "Sn": 0.38}, "threshold_shift_V": 1.387, "largest_force_left_eV_per_angstrom": 0.097, "dopants": {"Sn": {"effective_coordination_number": 4.5, "oxygen_bond_angstrom": 2.004, "share_of_its_oxygens_on_Si": 0.29, "share_of_its_oxygens_on_Hf": 0.65}}, "Si_O_Si_bridges": 42, "oxygens_on_one_Si": 12, "O_O_bonds": 0}, "structure_from_the_learned_potentials": {"cell_angstrom": [10.5, 10.5, 28.0], "elements": "O Si Si O Si Si O O O O O O O O Si Si O Si O O Si O Si O O O O O O O O O Si Si Si Si O Si O O O O O O O O O Si Si Si O O Si O Si Si Si O O Si O Si O O O O O O O O Si O O O O Hf O Hf Hf O O Hf O O Hf O O O O O O O O O Hf O O O O Hf Hf O Hf Hf Hf O O Hf O Hf O O Hf Hf Hf O Hf O Hf Hf O Hf O O O O O O O O O O O O Hf O O Hf O O Hf Hf O O Sn O O O Sn O Sn O Sn O O O", "tags": "001111010100100111101010100001111000001110011111100001000101111000001001212112212111211222221112121212211222212222211212111111122121111222211212111111111111", "positions_angstrom": [[3.792, 8.636, 7.701], [7.759, 6.128, 5.968], [9.76, 1.214, 9.583], [6.214, 8.725, 12.215], [0.174, 8.669, 9.043], [2.354, 9.338, 10.961], [2.529, 9.743, 5.771], [4.029, 5.079, 9.883], [0.84, 8.974, 7.575], [9.686, 7.372, 9.034], [9.82, 1.981, 8.103], [0.315, 0.647, 6.083], [1.243, 8.384, 10.269], [5.934, 2.507, 5.677], [5.158, 8.145, 8.442], [5.493, 0.683, 14.141], [0.739, 6.499, 18.139], [3.24, 0.957, 9.069], [4.605, 2.051, 14.029], [5.305, 6.587, 8.059], [1.723, 1.676, 11.381], [7.894, 6.068, 7.579], [4.881, 5.146, 11.27], [7.062, 10.428, 5.631], [6.539, 2.967, 9.746], [6.581, 5.103, 5.519], [7.075, 1.338, 7.829], [5.059, 8.904, 5.394], [7.426, 7.683, 5.558], [5.088, 8.146, 10.018], [3.375, 8.598, 11.944], [6.005, 0.32, 10.188], [7.485, 4.054, 10.523], [0.003, 4.905, 6.106], [1.467, 10.311, 6.856], [2.9, 5.617, 5.9], [6.392, 8.9, 7.699], [5.436, 4.038, 5.985], [4.446, 3.891, 12.183], [4.656, 6.505, 12.101], [8.424, 1.182, 10.479], [0.161, 3.307, 5.953], [8.515, 2.015, 5.78], [6.438, 5.228, 10.888], [1.576, 0.043, 11.827], [0.312, 1.963, 10.645], [2.849, 1.984, 10.261], [7.691, 7.987, 17.952], [6.122, 1.523, 9.113], [7.073, 1.446, 6.211], [10.377, 5.223, 7.705], [4.625, 1.343, 8.409], [3.629, 8.592, 6.065], [8.686, 4.818, 9.698], [6.535, 8.962, 6.06], [9.963, 1.967, 6.483], [4.356, 5.309, 8.324], [3.152, 4.189, 14.479], [9.2, 5.596, 5.385], [3.609, 3.125, 13.337], [3.218, 10.039, 9.825], [4.895, 8.038, 11.622], [10.061, 10.135, 9.344], [1.372, 5.433, 5.432], [4.016, 4.548, 5.313], [2.956, 5.472, 7.526], [5.168, 4.098, 7.6], [2.117, 0.875, 7.93], [6.794, 0.85, 13.095], [3.246, 7.139, 5.493], [9.157, 5.873, 8.558], [6.286, 0.484, 15.582], [4.267, 7.537, 22.687], [6.186, 1.918, 17.875], [0.77, 10.351, 22.642], [8.304, 10.187, 15.737], [3.792, 10.184, 16.545], [0.769, 3.731, 21.152], [4.27, 8.983, 21.164], [7.727, 4.212, 18.786], [6.021, 5.146, 20.67], [7.604, 2.956, 16.983], [4.012, 7.105, 15.056], [9.845, 9.534, 16.922], [4.268, 3.73, 21.154], [10.25, 3.411, 13.948], [0.618, 6.008, 15.355], [6.021, 10.396, 20.68], [0.768, 5.096, 22.627], [7.767, 10.35, 22.641], [7.771, 5.097, 22.627], [2.519, 5.145, 20.671], [9.563, 4.052, 16.899], [9.074, 9.228, 11.823], [2.276, 2.631, 18.046], [7.766, 2.293, 22.683], [0.748, 9.145, 19.112], [7.766, 7.537, 22.685], [4.451, 9.97, 13.921], [6.018, 6.392, 22.257], [5.372, 0.155, 17.677], [4.267, 2.291, 22.685], [0.769, 8.984, 21.167], [0.217, 7.704, 16.257], [9.809, 0.056, 18.614], [2.52, 2.616, 20.869], [9.519, 7.87, 20.875], [7.769, 8.984, 21.166], [9.518, 10.396, 20.685], [5.762, 5.183, 18.551], [6.018, 7.87, 20.874], [2.518, 10.397, 20.682], [9.518, 6.391, 22.257], [9.517, 1.149, 22.266], [2.518, 6.392, 22.257], [1.025, 1.103, 18.539], [9.647, 5.251, 18.457], [0.769, 2.293, 22.681], [2.519, 9.931, 18.366], [6.018, 1.145, 22.264], [8.937, 7.026, 17.414], [2.474, 5.697, 18.676], [9.188, 8.507, 14.818], [4.016, 4.028, 19.043], [0.908, 4.03, 19.023], [5.827, 4.56, 16.623], [8.143, 9.11, 19.056], [9.518, 2.618, 20.871], [4.273, 10.349, 22.639], [9.34, 0.602, 14.138], [4.27, 5.096, 22.627], [3.648, 1.234, 18.349], [1.302, 8.814, 14.387], [2.242, 2.458, 12.698], [4.084, 5.372, 15.879], [9.52, 5.145, 20.669], [6.017, 2.617, 20.87], [7.768, 3.732, 21.152], [2.519, 7.871, 20.875], [4.156, 6.332, 17.82], [8.627, 2.493, 13.478], [2.519, 1.147, 22.264], [4.302, 9.254, 18.987], [0.769, 7.537, 22.686], [0.736, 4.048, 15.5], [1.52, 2.405, 16.256], [8.654, 1.184, 17.215], [8.067, 3.484, 11.901], [3.237, 8.906, 15.113], [7.587, 2.938, 15.029], [7.35, 10.217, 11.481], [2.014, 8.497, 16.83], [10.232, 9.448, 13.352], [6.706, 6.888, 18.536], [2.476, 4.614, 16.966], [6.971, 9.006, 16.885]]}, "structure_after_r2SCAN": {"cell_angstrom": [10.5, 10.5, 28.0], "elements": "O Si Si O Si Si O O O O O O O O Si Si O Si O O Si O Si O O O O O O O O O Si Si Si Si O Si O O O O O O O O O Si Si Si O O Si O Si Si Si O O Si O Si O O O O O O O O Si O O O O Hf O Hf Hf O O Hf O O Hf O O O O O O O O O Hf O O O O Hf Hf O Hf Hf Hf O O Hf O Hf O O Hf Hf Hf O Hf O Hf Hf O Hf O O O O O O O O O O O O Hf O O Hf O O Hf Hf O O Sn O O O Sn O Sn O Sn O O O", "tags": "001111010100100111101010100001111000001110011111100001000101111000001001212112212111211222221112121212211222212222211212111111122121111222211212111111111111", "positions_angstrom": [[3.792, 8.636, 7.701], [7.759, 6.128, 5.968], [9.749, 1.24, 9.581], [6.185, 8.842, 12.234], [0.164, 8.688, 9.045], [2.341, 9.394, 10.973], [2.529, 9.743, 5.771], [3.965, 5.152, 9.876], [0.84, 8.974, 7.575], [9.689, 7.377, 9.042], [9.82, 1.981, 8.103], [0.315, 0.647, 6.083], [1.227, 8.44, 10.292], [5.934, 2.507, 5.677], [5.158, 8.145, 8.442], [5.446, 0.963, 14.128], [0.699, 6.938, 18.039], [3.235, 0.982, 9.064], [4.555, 2.318, 14.048], [5.305, 6.587, 8.059], [1.726, 1.768, 11.363], [7.894, 6.068, 7.579], [4.861, 5.252, 11.223], [7.062, 10.428, 5.631], [6.498, 3.011, 9.71], [6.581, 5.103, 5.519], [7.075, 1.338, 7.829], [5.059, 8.904, 5.394], [7.426, 7.683, 5.558], [5.085, 8.189, 10.021], [3.365, 8.676, 11.969], [5.988, 0.384, 10.207], [7.424, 4.126, 10.449], [0.003, 4.905, 6.106], [1.467, 10.311, 6.856], [2.9, 5.617, 5.9], [6.392, 8.9, 7.699], [5.436, 4.038, 5.985], [4.445, 3.99, 12.126], [4.682, 6.589, 12.099], [8.413, 1.261, 10.476], [0.161, 3.307, 5.953], [8.515, 2.015, 5.78], [6.395, 5.329, 10.752], [1.572, 0.128, 11.832], [0.302, 2.006, 10.642], [2.849, 2.033, 10.238], [7.657, 8.424, 17.859], [6.112, 1.554, 9.098], [7.073, 1.446, 6.211], [10.377, 5.223, 7.705], [4.625, 1.343, 8.409], [3.629, 8.592, 6.065], [8.689, 4.814, 9.681], [6.535, 8.962, 6.06], [9.963, 1.967, 6.483], [4.356, 5.309, 8.324], [3.115, 4.494, 14.366], [9.2, 5.596, 5.385], [3.553, 3.342, 13.299], [3.213, 10.079, 9.84], [4.891, 8.13, 11.626], [10.048, 10.157, 9.35], [1.372, 5.433, 5.432], [4.016, 4.548, 5.313], [2.956, 5.472, 7.526], [5.168, 4.098, 7.6], [2.117, 0.875, 7.93], [6.79, 0.999, 13.14], [3.246, 7.139, 5.493], [9.157, 5.873, 8.558], [6.198, 0.862, 15.59], [4.211, 8.062, 22.579], [6.176, 2.374, 17.832], [0.713, 10.877, 22.534], [8.274, 10.595, 15.633], [3.717, 10.61, 16.457], [0.713, 4.257, 21.044], [4.213, 9.508, 21.057], [7.697, 4.669, 18.701], [5.965, 5.672, 20.563], [7.564, 3.393, 16.884], [3.942, 7.444, 14.946], [9.821, 9.976, 16.816], [4.212, 4.256, 21.047], [10.252, 3.843, 13.817], [0.563, 6.436, 15.27], [5.965, 10.922, 20.573], [0.712, 5.622, 22.52], [7.71, 10.876, 22.534], [7.715, 5.623, 22.52], [2.463, 5.671, 20.564], [9.519, 4.49, 16.796], [9.031, 9.361, 11.833], [2.206, 3.1, 17.941], [7.71, 2.818, 22.575], [0.692, 9.627, 19.004], [7.71, 8.063, 22.578], [4.422, 10.245, 13.862], [5.962, 6.918, 22.15], [5.315, 0.639, 17.589], [4.21, 2.816, 22.578], [0.713, 9.51, 21.06], [0.18, 8.128, 16.201], [9.752, 0.521, 18.498], [2.463, 3.142, 20.762], [9.463, 8.396, 20.768], [7.712, 9.51, 21.058], [9.461, 10.922, 20.578], [5.738, 5.634, 18.439], [5.962, 8.395, 20.767], [2.462, 10.923, 20.575], [9.462, 6.917, 22.15], [9.461, 1.675, 22.159], [2.462, 6.918, 22.15], [0.969, 1.579, 18.426], [9.608, 5.692, 18.362], [0.712, 2.819, 22.574], [2.466, 10.409, 18.25], [5.962, 1.671, 22.156], [8.904, 7.456, 17.354], [2.463, 6.18, 18.544], [9.147, 8.882, 14.765], [3.965, 4.527, 18.941], [0.868, 4.511, 18.917], [5.831, 4.949, 16.52], [8.08, 9.584, 18.942], [9.461, 3.143, 20.764], [4.216, 10.874, 22.531], [9.421, 0.932, 14.01], [4.213, 5.622, 22.52], [3.604, 1.724, 18.19], [1.269, 9.157, 14.381], [2.218, 2.595, 12.668], [4.066, 5.714, 15.742], [9.463, 5.671, 20.562], [5.96, 3.143, 20.763], [7.711, 4.258, 21.045], [2.463, 8.397, 20.767], [4.156, 6.756, 17.666], [8.695, 2.793, 13.422], [2.462, 1.673, 22.157], [4.235, 9.742, 18.896], [0.712, 8.063, 22.578], [0.684, 4.488, 15.393], [1.457, 2.845, 16.153], [8.607, 1.604, 17.104], [7.96, 3.616, 11.86], [3.201, 9.254, 15.076], [7.607, 3.21, 14.943], [7.315, 10.348, 11.525], [2.009, 8.873, 16.791], [10.236, 9.722, 13.277], [6.67, 7.342, 18.468], [2.446, 5.059, 16.848], [6.98, 9.383, 16.739]]}, "run_times": ["melt and quench of 2 cells with the learned potential PET-MAD, 64 runs (156 atoms): 2,024 to 5,084 s each on 4 vCPUs (AMD EPYC, Intel Xeon).", "r²SCAN relaxation, 128 runs (156 atoms): 91 to 918 s each on 16 vCPUs (AMD EPYC, Intel Xeon).", "HSE06 single point, 4 runs (156 atoms): 401 to 711 s each on 16 vCPUs (AMD EPYC, Intel Xeon)."]}